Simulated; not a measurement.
{"formula": "Cr3GaC", "space_group": "Cmcm", "property": "plasma frequency and Fermi velocity", "method": {"name": "r²SCAN", "program": "The DFT code and BoltzTraP2 26.3.1", "known_error": "In our tests on 28 metals, its plasma frequencies missed the measured ones by 13% in the median and were mostly too high, most of all in the magnets Fe and FeSn, at 1.7 and 2.6 times the measured."}, "notes": ["BoltzTraP2 interpolated the bands from 416 irreducible k-points. The sums over the Fermi surface are at 300 K, without spin–orbit coupling. The plasma frequency is Drude's, unscreened. All electrons are taken to have one mean free path λ, which isn't calculated. Correlations that make electrons heavier are left out.", "These are the figures of the magnetic order that is given, and can change much with that order.", "The remaining notes are on the crystal's structure and ground state.", "r²SCAN puts the magnetic metals Cr, Fe and Co too low in energy beside many of their compounds, so one that has been made can seem unstable, most of all where that element is among its competing phases.", "r²SCAN can give a metal moments that are too large, or that the real one lacks, and can choose the wrong order."], "values": {"plasma_frequency_eV": 2.55, "rms_fermi_velocity_1e5_m_per_s": 2.3, "resistivity_times_mean_free_path_1e-16_ohm_m2": 18.4, "lowest_plasma_frequency_eV": 1.53, "highest_plasma_frequency_eV": 3.23, "resistivity_times_mean_free_path_along_best_axis_1e-16_ohm_m2": 12.4, "resistivity_times_mean_free_path_along_worst_axis_1e-16_ohm_m2": 39.7}, "structure": {"cell": {"a": 2.848, "b": 10.175, "c": 8.175}, "sites": [["Cr", "4c", 0, 0.0213, 0.25], ["Cr", "8f", 0, 0.3698, 0.0305], ["Ga", "4c", 0, 0.7448, 0.25], ["C", "4a", 0, 0, 0]], "relaxed_in": "r²SCAN", "starting_structure": "a calculated one from the Alexandria database"}, "ground_state": {"method": "r²SCAN", "program": "dft", "energy_above_hull_meV_per_atom": 50, "magnetic_order": "antiferromagnetic"}, "notes_on_the_results": {"notes": ["The plasma frequency is 3.23 eV along a, 2.61 along c and 1.53 along b, with a root mean square of 2.55. On their own k-mesh, these sums have 0.56 states per eV and atom at the Fermi level.", "The resistivity times λ is 12.4 × 10⁻¹⁶ Ω m² along a, 17.3 along c and 39.7 along b, with a harmonic mean of 18.4."]}, "run_times": {"this_property": ["r²SCAN single point with band energies, 5 runs (20 atoms, 360 k-points, spin-polarised): from 28 s (bands at 69 k-points) to 76 s (bands at 320 k-points) on 16 vCPUs (AMD EPYC), summing to 4.5 min.", "BoltzTraP2, band interpolation and Boltzmann transport, 3 runs (20 atoms, 20 bands): from 3 s (69 irreducible k-points) to 5 s (416 irreducible k-points) on 4 vCPUs (AMD EPYC), summing to 12 s.", "Together these used 74 vCPU-minutes."]}}